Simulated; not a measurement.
{"formula": "MoRuP", "space_group": "Pnma", "property": "Bader charges", "method": {"name": "r²SCAN, with Bader's analysis of the density", "program": "our DFT code", "known_error": "In our tests on over 100 crystals, our DFT code's and VASP's mean charges of an element differed by 0.01 e in the median, and by about 0.3 e at most, in perchlorates, where our DFT code's match a calculation with all the electrons."}, "notes": ["A Bader charge is not an oxidation state: in a salt it's usually smaller, and in an alloy it also counts how the atoms share the space.", "Our own script averages the atoms' charges, and gives any maximum of the density on a bond between two like atoms of a non-metal or metalloid to those atoms.", "Electrons between the atoms, as in an electride, count as an atom's unless the density has a maximum there.", "The remaining notes are on the crystal's structure and ground state.", "The measured crystal that matches it was made under high pressure, and may be only metastable at normal pressure.", "r²SCAN can give a metal moments that are too large, or that the real one lacks, and can choose the wrong order."], "caution": "The crystal's structure or ground state is in some doubt; see the notes after the results.", "structure": {"cell": {"a": 6.106, "b": 3.817, "c": 6.945}, "sites": [["Mo", "4c", 0.0265, 0.25, 0.1676], ["Ru", "4c", 0.1419, 0.25, 0.5673], ["P", "4c", 0.2606, 0.25, 0.8816]], "relaxed_in": "r²SCAN", "starting_structure": "a measured one from the Crystallography Open Database"}, "values": {"mean_charges_e": {"Mo": 0.88, "Ru": -0.25, "P": -0.63}, "mean_basin_volumes_Å3": {"Mo": 13.4, "Ru": 14.1, "P": 13.0}}, "ground_state": {"method": "r²SCAN", "program": "our DFT code", "energy_above_hull_meV_per_atom": 0, "magnetic_order": "antiferromagnetic"}, "notes_on_the_results": {"notes": ["The remaining notes are on the crystal's structure and ground state.", "Learned potentials relaxed some other structures of this formula and put them higher, and DFT didn't calculate them, so one may still be lower."]}, "run_times": {"this_property": ["Our DFT code, r²SCAN single point with Bader charges (12 atoms, 540 k-points, spin-polarised): 32 s on 16 vCPUs (AMD EPYC)."]}}